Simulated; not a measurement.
{"formula": "C15H13BrN2", "space_group": "P-1", "property": "spin–orbit splittings at the band edges", "method": {"name": "r²SCAN with spin–orbit coupling", "program": "dft", "known_error": "In our tests on 11 semiconductors with no atom heavier than tellurium, r²SCAN's split-off energies were typically 5% under the measured ones (in Carrier and Wei, arXiv:cond-mat/0403409), while its gaps are usually too narrow, and its spin splittings have had only one test against measurement (Sakano et al., arXiv:1205.3005)."}, "notes": ["The bands, and so the gap, were made self-consistent with spin–orbit coupling, with no atom moved.", "The crystal has an inversion, which with time reversal keeps every level twofold, so no band's spins are split.", "Coordinates of k are in the reciprocal axes of the conventional cell.", "The remaining notes are on the crystal's structure and ground state.", "In a crystal of molecules, the gap in r²SCAN+rVV10 was typically 35 to 45% narrower than by G₀W₀ in our tests."], "values": {"r²SCAN_gap_without_the_coupling_eV": 3.28, "r²SCAN_gap_with_the_coupling_eV": 3.28, "valence_top_at": "near k = (0, 0.42, 0.58)", "conduction_bottom_at": "near k = (0.23, 0, 0.48)", "valence_spin_splitting_meV": 0, "valence_spin_splitting_coefficient_α_eV_Å": 0, "conduction_spin_splitting_meV": 0, "conduction_spin_splitting_coefficient_α_eV_Å": 0}, "structure": {"cell": {"a": 8.887, "b": 9.065, "c": 9.06, "alpha": 72.43, "beta": 77.03, "gamma": 60.71}, "sites": [["C", "2i", -0.0003, 0.3431, 0.3643], ["C", "2i", 0.0672, 0.8607, 0.1757], ["C", "2i", 0.1009, 0.9299, 0.2747], ["C", "2i", 0.1874, 0.2172, 0.3271], ["C", "2i", 0.1871, 0.6973, 0.1522], ["C", "2i", 0.2522, 0.8357, 0.351], ["C", "2i", 0.2853, 0.8965, 0.4667], ["C", "2i", 0.288, 0.2001, 0.6418], ["C", "2i", 0.2956, 0.0669, 0.5898], ["C", "2i", 0.3283, 0.1595, 0.7932], ["C", "2i", 0.3505, 0.8958, 0.6808], ["C", "2i", 0.3379, 0.6, 0.2274], ["C", "2i", 0.376, -0.0084, 0.8876], ["C", "2i", 0.3908, 0.8578, 0.8323], ["C", "2i", 0.3693, 0.6698, 0.3269], ["H", "2i", 0.0518, 0.0671, 0.8805], ["H", "2i", 0.0358, 0.5359, 0.7242], ["H", "2i", -0.0173, 0.3723, 0.4772], ["H", "2i", 0.0044, 0.056, 0.2952], ["H", "2i", 0.0898, 0.7081, 0.6323], ["H", "2i", 0.2044, 0.1738, 0.2219], ["H", "2i", 0.251, 0.3296, 0.5691], ["H", "2i", 0.2709, 0.2798, 0.3069], ["H", "2i", 0.3211, 0.2598, 0.8402], ["H", "2i", 0.3998, -0.0342, 1.007], ["H", "2i", 0.4283, 0.7292, 0.9066], ["H", "2i", 0.4313, 0.4721, 0.2102], ["H", "2i", 0.4866, 0.5945, 0.386], ["N", "2i", 0.2531, 0.0645, 0.4537], ["N", "2i", 0.3456, 0.7919, 0.6003], ["Br", "2i", 0.1469, 0.6075, 0.0079]], "relaxed_in": "r²SCAN+rVV10", "starting_structure": "a measured one from the Crystallography Open Database"}, "ground_state": {"method": "r²SCAN+rVV10", "program": "dft", "energy_above_hull_meV_per_atom": 206, "magnetic_order": "none"}, "notes_on_the_results": {"notes": ["Without the coupling, neither edge is a threefold level that lies clear of the other bands, so no split-off energy is given.", "The remaining notes are on the crystal's structure and ground state.", "Its volume ends 7% smaller than in the measured structure from which it began. The calculation leaves out thermal and zero-point expansion."]}, "run_times": {"this_property": ["r²SCAN single point, 2 runs (62 atoms): 6 s (3×3×3 k-mesh) and 13 s (64 k-points) on 16 vCPUs (AMD EPYC).", "r²SCAN single point with band energies, 2 runs (62 atoms, 3×3×3 k-mesh): 7 s (bands at 24 k-points) and 52 s (bands at 93 k-points) on 16 vCPUs.", "r²SCAN+SOC single point with band energies (62 atoms, 3×3×3 k-mesh, with a search for the band edges over many further k-points): 23 s on 16 vCPUs (AMD EPYC).", "Together these used 27 vCPU-minutes."]}}